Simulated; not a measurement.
{"formula": "TiCu4Sn", "space_group": "F-43m", "property": "relaxed structure and formation energy", "method": {"name": "r²SCAN", "program": "dft", "known_error": "On alloys and other crystals with few anions or none in our tests, it missed measured formation enthalpies by 0.05 eV per atom and volumes by 1.5% on average. Its competing phases and elements may have used any of our builds. Put on one zero, their energies agreed within 0.13 meV per atom in nine of ten, but about one magnetic run in fifty ended in another state."}, "notes": ["A learned potential took the relaxation's first steps, and DFT finished it. No distortion of lower symmetry was looked for, except any that an order of spins or orbitals brings, so the crystal may be unstable against one.", "The values with spin–orbit coupling rest on a further run, with no atom moved and the spins started along c. All the others leave it out.", "The hull is built from a list of measured and predicted phases of these elements, in the same method. Most of those were relaxed by a learned potential and then loosely by DFT, which in a few left the potential's cell as it was.", "In our tests the cohesive energies of 22 transition metals missed by 0.4 eV per atom on average, and a compound carries its elements' errors in proportion.", "The states at the Fermi level are averaged over about 0.1 eV.", "The formation energy is relative to ω-Ti (lower in r²SCAN than its usual form), fcc Cu and grey Sn.", "Our list of phases has no other structure of this formula, so none was compared.", "r²SCAN puts grey tin, the reference for Sn, about 0.1 eV per atom too far below white tin, the metal (against the real difference in Mehl et al., arXiv:2010.07168). So a metal's formation energy can be about 0.1 eV too high for each Sn atom, as our fit to measured intermetallics also finds, with a wide scatter. That changes its energy above the hull only where elemental Sn is a competing phase.", "r²SCAN can give a metal moments that are too large, or that the real one lacks, and can choose the wrong order."], "values": {"formation_energy_eV_per_atom": -0.033, "energy_above_hull_meV_per_atom": 89, "cohesive_energy_eV_per_atom": 3.95, "band_gap_eV": 0.0, "states_at_fermi_level_per_eV_per_atom": 0.39, "unenhanced_sommerfeld_coefficient_mJ_per_K2_per_mol_of_atoms": 0.92, "density_g_per_cm3": 8.3, "volume_Å3_per_atom": 14.02, "magnetic_order": "ferromagnetic", "kind_of_order_is_decided_in_this_method": true, "net_moment_μB_per_formula_unit": 1.88, "formation_energy_with_spin_orbit_eV_per_atom": -0.032, "band_gap_with_spin_orbit_eV": 0.0, "states_at_fermi_level_with_spin_orbit_per_eV_per_atom": 0.37, "dimensions_of_bonding": 3, "is_polar": false, "nearest_neighbours_Å": {"Cu–Cu": 2.45, "Cu–Sn": 2.88, "Ti–Cu": 2.88}, "neighbours": {"Ti": "12 Cu at 2.88 Å and 4 Sn at 3.01 Å", "Cu": "6 Cu (3 at 2.45 and 3 at 2.47 Å), 3 Ti at 2.88 Å and 3 Sn at 2.88 Å [icosahedron]", "Sn": "12 Cu at 2.88 Å and 4 Ti at 3.01 Å"}, "lowest_mixture_of_other_formulas": [{"formula": "Cu", "share_of_atoms": 0.667}, {"formula": "Ti6Sn5", "space_group": "P6_3/mmc", "share_of_atoms": 0.229, "formation_energy_eV_per_atom": -0.397, "structure_is_from": "the Materials Project"}, {"formula": "Ti2Sn3", "space_group": "Cmce", "share_of_atoms": 0.104, "formation_energy_eV_per_atom": -0.303, "structure_is_from": "the Materials Project"}], "energy_above_that_mixture_meV_per_atom": 89}, "structure": {"cell": {"a": 6.956}, "sites": [["Ti", "4a", 0, 0, 0], ["Cu", "16e", 0.6254, 0.6254, 0.6254], ["Sn", "4c", 0.25, 0.25, 0.25]], "relaxed_in": "r²SCAN", "before_relaxation": {"source": "a calculated one from the Alexandria database", "space_group": "F-43m", "cell": {"a": 7.027}, "sites": [["Ti", "4a", 0, 0, 0], ["Cu", "16e", 0.6256, 0.6256, 0.6256], ["Sn", "4c", 0.25, 0.25, 0.25]]}}, "run_times": {"relaxation_and_ground_state": ["The learned potential PET-MAD, first guess at the structure, which DFT may not use (6 atoms): 10 s on 4 vCPUs (AMD EPYC).", "r²SCAN single point, 8 runs: from 4 s (6 atoms, 7×7×7 k-mesh, light settings) to 32 s (12 atoms, 256 k-points, spin-polarised, light settings) on 4 vCPUs (Intel Xeon), summing to 2.0 min.", "r²SCAN single point, 4 runs (spin-polarised): from 18 s (24 atoms, 128 k-points, light settings) to 52 s (12 atoms, 500 k-points) on 16 vCPUs, summing to 1.8 min.", "r²SCAN relaxation (6 atoms, 432 k-points, spin-polarised, 5 steps): 22 s on 4 vCPUs (Intel Xeon).", "r²SCAN relaxation, 2 runs (12 atoms, spin-polarised): 22 s (216 k-points, 6 steps) and 32 s (256 k-points, 5 steps) on 16 vCPUs (Intel Xeon).", "r²SCAN single point with band energies (6 atoms, 1,024 k-points, bands at 108 k-points, spin-polarised): 43 s on 4 vCPUs (Intel Xeon).", "r²SCAN single point with density of states (6 atoms, 6×6×6 k-mesh, 12×12×12 k-mesh for the density of states, spin-polarised): 13 s on 4 vCPUs (Intel Xeon).", "r²SCAN+SOC single point with density of states (6 atoms, 6×6×6 k-mesh, 12×12×12 k-mesh for the density of states): 30 s on 16 vCPUs (Intel Xeon).", "Together these used 65 vCPU-minutes."]}}